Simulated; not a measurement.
{"material": "amorphous SiO₂/largely crystalline HfO₂ with an oxide layer of 75% Zr and 25% Na", "family": "dipole layers between amorphous silica and largely crystalline hafnia", "design": {"dopant": "Zr", "codopant": "Na", "share": 25}, "added_cations_1e14_per_cm2": {"Na": 1.81, "Zr": 5.44}, "method": "Learned potentials made this structure. NEP89 quenched the two films, and PET-MAD relaxed them, and then, with every mass set to 25 u, melted the middle of the stack at 5000 K, held it at 3200 K for 4.5 ps, cooled it to 1400 K in 9 ps and then to 100 K, and relaxed it. r²SCAN at 500 eV (PAW, Γ point, dipole correction) then relaxed it for up to 12 steps, towards 0.12 eV/Å. Atoms tagged 0 stayed where the potentials put them, and those tagged 2 moved as one body. The undoped stacks' and crystalline oxides' values were calculated beforehand in the DFT code, with the same PAW files. A threshold shift is the vacuum step of a blank, which is the same stack with a layer of HfO₂, less this stack's.", "check_against_measurements": "This method missed its check: for six elements, differences between mean shifts were 0.32 V off, where 0.25 was allowed and predicting no change gives 0.44. That supports a large change's direction, and not its size. The other quantities are unchecked. No measured shift was compared for Na. No measured shift was compared for Zr.", "limits": "There is no silicon channel, gate metal or fixed charge, and the layer was put at the interface by hand. The potentials have no explicit long-range electrostatics. PET-MAD's energies favour large dipoles more than r²SCAN's do, so it probably exaggerates differences between layers. The slab's free faces can set its gap. The melt's height is fixed by an assumed volume for each oxide, which the added thickness mostly repeats.", "note": "This is one small glass. Its step scatters from glass to glass by 0.6 to 1.2 V, depending on the layer, so only the mean of many is a prediction. A state's shares are as the DFT code divides it among the atoms, and another division would give other shares.", "zero_of_the_shifts": "The blank only adds HfO₂ to HfO₂, which should shift nothing, yet its vacuum step lies 0.26 ± 0.05 V from that of the stack with no layer, for an unknown cause. So the zero of these shifts is unsure by about that much, and those from the blank were mostly more negative than the measured ones.", "threshold_shift_of_all_cells_V": {"mean": -0.462, "standard_error": 0.076, "cells": 128, "mean_from_the_stack_with_no_layer": -0.198}, "r2SCAN": {"vacuum_step_hafnia_less_silica_eV": -1.43, "slab_gap_eV": 4.234, "highest_filled_state_shares": {"O": 0.96, "Si": 0.01, "Hf": 0.01, "Na": 0.0, "Zr": 0.02}, "lowest_empty_state_shares": {"O": 0.4, "Si": 0.0, "Hf": 0.35, "Na": 0.0, "Zr": 0.25}, "threshold_shift_V": 0.656, "largest_force_left_eV_per_angstrom": 0.793, "dopants": {"Na": {"effective_coordination_number": 3.27, "oxygen_bond_angstrom": 2.489, "share_of_its_oxygens_on_Si": 0.62, "share_of_its_oxygens_on_Hf": 0.25}, "Zr": {"effective_coordination_number": 4.5, "oxygen_bond_angstrom": 2.026, "share_of_its_oxygens_on_Si": 0.42, "share_of_its_oxygens_on_Hf": 0.46}}, "Si_O_Si_bridges": 41, "oxygens_on_one_Si": 14, "O_O_bonds": 0}, "structure_from_the_learned_potentials": {"cell_angstrom": [10.5, 10.5, 29.0], "elements": "O O O O O O Si O O O O Si O Si O O O O O O Si Si O O O Si O O Si Si O O Si O O O Si Si O O O Si O Si O Si O O O O O Si Si Si O O Si Si O Si O Si O Si O O O Si O O O Si O O O Hf O O O Hf Hf Hf O O O Hf Hf O O O O O O O O O O O Hf O O Hf O Hf O Hf O O Hf Hf O O Hf O O Hf Hf Hf O O O O O Hf Hf Hf O O O O O O Hf O O O Hf Hf O O Hf Hf O O O O Na O Zr Zr O O O O O Zr O O Zr Zr Zr O Na O O", "tags": "100011010110110101000100011010111101001101001011100110001101101100100010121122221211212212122221111112212112212121122112222121111212211211122212111111111111111111111", "positions_angstrom": [[0.404, 10.344, 16.23], [0.661, 9.747, 8.166], [6.392, 0.08, 5.902], [7.056, 6.276, 7.791], [9.019, 1.64, 12.125], [6.63, 4.548, 9.803], [3.548, 4.322, 8.413], [2.312, 3.998, 18.099], [1.014, 5.761, 5.544], [1.99, 9.279, 10.625], [4.425, 8.303, 15.36], [2.032, 4.522, 5.842], [2.528, 5.683, 12.017], [6.433, 9.567, 9.93], [0.21, 8.219, 6.048], [8.753, 2.124, 9.463], [8.786, 9.761, 6.891], [3.561, 5.467, 9.538], [6.623, 9.384, 8.316], [3.448, 2.837, 9.06], [7.683, 5.137, 8.722], [5.691, 9.078, 14.727], [4.848, 4.446, 7.444], [6.923, 8.059, 5.966], [3.56, 4.6, 5.191], [10.189, 6.477, 9.5], [0.818, 5.161, 16.28], [0.083, 6.417, 7.955], [0.554, 9.426, 9.764], [8.781, 2.547, 7.916], [6.85, 8.204, 10.705], [0.857, 3.602, 12.038], [3.33, 10.283, 10.498], [3.136, 0.931, 11.597], [0.452, 0.403, 5.788], [9.147, 4.52, 14.318], [10.4, 6.648, 6.345], [6.131, 1.59, 6.469], [0.681, 5.479, 10.254], [9.362, 7.717, 15.298], [1.228, 3.154, 5.394], [0.992, 5.195, 11.808], [7.602, 1.926, 7.028], [0.953, 1.858, 6.354], [10.344, 7.998, 10.037], [5.069, 4.354, 5.837], [8.7, 5.939, 9.712], [4.882, 9.792, 10.442], [7.149, 3.474, 12.207], [2.431, 1.623, 6.964], [10.278, 2.245, 7.409], [0.204, 1.126, 15.246], [8.819, 1.033, 10.68], [3.51, 1.493, 8.156], [5.62, 2.829, 5.517], [5.017, 1.381, 7.622], [6.042, 7.504, 11.912], [6.417, 4.61, 11.434], [8.871, 6.285, 5.858], [3.84, 5.7, 11.115], [10.136, 0.066, 10.43], [7.275, 6.494, 6.2], [4.539, 7.138, 11.389], [8.131, 7.901, 16.315], [2.263, 4.556, 7.454], [8.531, 4.134, 7.784], [7.416, 0.215, 10.477], [10.399, 9.663, 6.721], [6.222, 5.468, 5.445], [3.064, 0.186, 8.965], [6.714, 3.058, 14.925], [7.186, 9.444, 6.781], [7.462, 1.332, 20.105], [4.026, 10.176, 23.797], [4.08, 3.836, 19.886], [9.26, 7.887, 19.656], [9.263, 2.529, 21.796], [7.522, 7.736, 23.752], [7.528, 10.179, 23.8], [5.774, 3.777, 23.38], [5.838, 2.767, 19.634], [7.525, 1.118, 22.275], [9.229, 1.078, 18.239], [5.941, 1.331, 17.961], [4.024, 2.483, 23.747], [4.043, 10.472, 18.552], [4.029, 6.363, 22.274], [9.276, 10.499, 21.986], [8.54, 8.814, 17.675], [4.023, 4.926, 23.805], [0.531, 1.368, 20.095], [2.269, 2.523, 21.794], [0.529, 4.923, 23.809], [9.27, 7.777, 21.794], [5.778, 0.0, 21.982], [7.525, 3.858, 19.913], [5.674, 6.579, 18.306], [9.413, 6.501, 18.256], [2.276, 2.687, 19.696], [7.535, 6.597, 20.064], [9.222, 4.034, 18.074], [5.778, 9.028, 23.372], [5.771, 2.526, 21.792], [4.11, 5.262, 18.41], [7.524, 4.928, 23.809], [0.479, 5.211, 18.368], [5.848, 4.085, 17.989], [0.519, 2.481, 23.75], [9.272, 3.778, 23.384], [5.75, 7.96, 19.714], [5.777, 5.247, 21.99], [3.947, 6.601, 20.118], [7.525, 6.366, 22.28], [5.736, 9.369, 18.205], [3.904, 2.455, 16.391], [2.279, 9.025, 23.372], [0.529, 6.36, 22.277], [7.496, 10.461, 18.538], [0.525, 3.845, 19.875], [2.285, 7.772, 21.788], [7.518, 2.485, 23.752], [4.032, 7.734, 23.745], [9.277, 5.251, 21.997], [2.256, 7.933, 19.655], [4.025, 1.114, 22.272], [9.271, 2.687, 19.633], [9.158, 1.443, 14.952], [7.582, 9.137, 20.019], [2.85, 3.327, 14.038], [0.534, 7.731, 23.744], [4.139, 1.328, 20.093], [2.277, 5.245, 21.987], [9.276, 9.03, 23.377], [5.427, 0.179, 14.82], [2.248, 6.582, 18.158], [0.527, 10.172, 23.803], [7.541, 5.349, 18.346], [2.399, 3.712, 15.949], [2.646, 9.103, 17.807], [2.274, 10.497, 21.983], [0.524, 1.113, 22.277], [2.275, 3.777, 23.38], [0.445, 9.082, 19.405], [5.778, 7.776, 21.788], [4.799, 4.498, 11.615], [0.568, 6.628, 20.147], [6.429, 5.352, 14.819], [7.533, 6.398, 16.536], [2.886, 7.416, 16.23], [2.03, 2.164, 12.748], [0.173, 6.189, 12.768], [7.029, 8.858, 15.608], [6.765, 6.064, 12.191], [1.6, 7.349, 14.851], [5.969, 8.437, 13.236], [5.627, 1.842, 15.916], [3.956, 9.138, 20.023], [3.695, 5.497, 16.32], [0.613, 0.168, 18.155], [8.375, 2.835, 13.69], [10.317, 6.086, 14.758], [2.35, 1.189, 18.289], [1.255, 8.425, 12.85], [0.928, 2.374, 16.011], [1.022, 0.88, 13.835]]}, "structure_after_r2SCAN": {"cell_angstrom": [10.5, 10.5, 29.0], "elements": "O O O O O O Si O O O O Si O Si O O O O O O Si Si O O O Si O O Si Si O O Si O O O Si Si O O O Si O Si O Si O O O O O Si Si Si O O Si Si O Si O Si O Si O O O Si O O O Si O O O Hf O O O Hf Hf Hf O O O Hf Hf O O O O O O O O O O O Hf O O Hf O Hf O Hf O O Hf Hf O O Hf O O Hf Hf Hf O O O O O Hf Hf Hf O O O O O O Hf O O O Hf Hf O O Hf Hf O O O O Na O Zr Zr O O O O O Zr O O Zr Zr Zr O Na O O", "tags": "100011010110110101000100011010111101001101001011100110001101101100100010121122221211212212122221111112212112212121122112222121111212211211122212111111111111111111111", "positions_angstrom": [[0.036, 9.1, 15.966], [0.661, 9.747, 8.166], [6.392, 0.08, 5.902], [7.056, 6.276, 7.791], [9.32, 1.411, 12.063], [6.696, 4.375, 9.753], [3.548, 4.322, 8.413], [2.096, 2.612, 17.998], [1.014, 5.761, 5.544], [2.113, 9.006, 10.446], [4.489, 7.024, 15.205], [2.032, 4.522, 5.842], [2.468, 5.153, 11.977], [6.45, 9.432, 9.945], [0.21, 8.219, 6.048], [8.747, 1.967, 9.43], [8.786, 9.761, 6.891], [3.632, 5.42, 9.574], [6.623, 9.384, 8.316], [3.448, 2.837, 9.06], [7.683, 5.137, 8.722], [5.669, 8.099, 14.853], [4.848, 4.446, 7.444], [6.923, 8.059, 5.966], [3.56, 4.6, 5.191], [10.199, 6.425, 9.496], [0.644, 3.991, 16.259], [0.083, 6.417, 7.955], [0.66, 9.287, 9.722], [8.781, 2.547, 7.916], [6.688, 7.988, 10.643], [0.763, 3.116, 11.338], [3.334, 10.147, 10.456], [2.887, 0.645, 11.622], [0.452, 0.403, 5.788], [9.097, 3.461, 14.412], [10.4, 6.648, 6.345], [6.131, 1.59, 6.469], [0.748, 5.436, 10.153], [9.251, 6.444, 15.276], [1.228, 3.154, 5.394], [0.958, 4.674, 11.553], [7.602, 1.926, 7.028], [0.953, 1.858, 6.354], [10.318, 7.951, 10.044], [5.069, 4.354, 5.837], [8.703, 5.915, 9.721], [4.927, 9.796, 10.454], [7.173, 3.096, 12.138], [2.431, 1.623, 6.964], [10.278, 2.245, 7.409], [-0.171, -0.002, 15.106], [8.937, 0.856, 10.595], [3.51, 1.493, 8.156], [5.62, 2.829, 5.517], [5.017, 1.381, 7.622], [6.055, 7.171, 11.896], [6.488, 4.297, 11.389], [8.871, 6.285, 5.858], [3.843, 5.39, 11.184], [10.367, 0.02, 10.423], [7.275, 6.494, 6.2], [4.474, 6.828, 11.616], [8.014, 6.605, 16.274], [2.263, 4.556, 7.454], [8.531, 4.134, 7.784], [7.593, -0.069, 10.546], [10.399, 9.663, 6.721], [6.222, 5.468, 5.445], [3.064, 0.186, 8.965], [6.362, 2.132, 14.797], [7.186, 9.444, 6.781], [7.296, -0.115, 19.985], [3.861, 8.689, 23.656], [3.92, 2.375, 19.708], [9.105, 6.485, 19.528], [9.097, 1.042, 21.654], [7.357, 6.249, 23.61], [7.363, 8.692, 23.659], [5.608, 2.29, 23.238], [5.662, 1.309, 19.53], [7.36, -0.368, 22.133], [9.026, -0.342, 18.11], [5.668, -0.095, 17.95], [3.858, 0.996, 23.606], [3.901, 9.055, 18.407], [3.863, 4.876, 22.132], [9.11, 9.012, 21.845], [8.488, 7.433, 17.656], [3.857, 3.44, 23.664], [0.375, -0.107, 19.909], [2.103, 1.036, 21.653], [0.363, 3.436, 23.668], [9.105, 6.29, 21.653], [5.612, -1.487, 21.841], [7.329, 2.43, 19.74], [5.492, 5.068, 18.2], [9.198, 5.066, 18.157], [2.084, 1.221, 19.542], [7.361, 5.15, 19.919], [9.062, 2.607, 17.95], [5.612, 7.541, 23.231], [5.606, 1.04, 21.65], [3.876, 3.831, 18.272], [7.358, 3.441, 23.668], [0.29, 3.808, 18.293], [5.688, 2.539, 17.706], [0.353, 0.994, 23.609], [9.107, 2.291, 23.243], [5.576, 6.486, 19.589], [5.612, 3.76, 21.848], [3.79, 5.132, 20.001], [7.36, 4.88, 22.138], [5.576, 7.89, 18.096], [3.635, 1.36, 15.972], [2.114, 7.538, 23.231], [0.364, 4.874, 22.136], [7.3, 9.019, 18.419], [0.339, 2.38, 19.772], [2.119, 6.285, 21.646], [7.352, 0.998, 23.611], [3.867, 6.247, 23.604], [9.111, 3.764, 21.856], [2.083, 6.53, 19.527], [3.86, -0.373, 22.131], [9.101, 1.232, 19.491], [8.806, 0.46, 14.8], [7.4, 7.697, 19.908], [1.644, 2.621, 13.848], [0.368, 6.244, 23.603], [3.926, -0.133, 19.985], [2.112, 3.758, 21.846], [9.111, 7.543, 23.236], [5.316, -0.888, 15.223], [2.18, 5.212, 18.041], [0.361, 8.685, 23.662], [7.393, 3.941, 18.178], [1.98, 2.459, 15.799], [2.511, 7.729, 17.596], [2.108, 9.01, 21.842], [0.359, -0.374, 22.136], [2.109, 2.29, 23.238], [0.311, 7.649, 19.176], [5.613, 6.289, 21.646], [4.867, 4.213, 11.593], [0.416, 5.187, 20.001], [5.698, 4.358, 14.91], [7.303, 5.158, 16.462], [2.909, 6.16, 16.143], [1.125, 1.424, 12.364], [0.009, 5.374, 12.644], [7.006, 7.74, 15.692], [6.86, 5.768, 12.058], [1.6, 6.213, 14.81], [6.077, 8.042, 13.257], [5.448, 0.951, 16.032], [3.781, 7.685, 19.866], [3.551, 4.181, 16.177], [0.432, -1.231, 17.887], [8.087, 2.05, 13.683], [10.354, 4.986, 14.623], [2.211, -0.23, 18.092], [1.281, 7.606, 12.955], [0.6, 1.062, 16.11], [0.63, -0.07, 13.666]]}, "run_times": ["melt and quench of 2 cells with the learned potential PET-MAD, 64 runs (165 atoms): 2,110 to 6,546 s each on 4 vCPUs (AMD EPYC, Intel Xeon).", "r²SCAN relaxation, 128 runs (165 atoms): 109 to 1,124 s each on 16 vCPUs (AMD EPYC, Intel Xeon).", "HSE06 single point, 4 runs (165 atoms): 453 to 757 s each on 16 vCPUs (AMD EPYC)."]}